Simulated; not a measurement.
{"formula": "TiMn2C", "space_group": "P4/nmm", "property": "Bader charges", "method": {"name": "r²SCAN, with Bader's analysis of the density", "program": "our DFT code", "known_error": "In our tests on over 100 crystals, our DFT code's and VASP's mean charges of an element differed by 0.01 e in the median, and by about 0.3 e at most, in perchlorates, where our DFT code's match a calculation with all the electrons."}, "notes": ["Sites are numbered by element in the order of the structure's list, and are given only where an element's atoms differ by 0.05 e or more.", "A Bader charge is not an oxidation state: in a salt it's usually smaller, and in an alloy it also counts how the atoms share the space.", "Our own script averages the atoms' charges, and gives any maximum of the density on a bond between two like atoms of a non-metal or metalloid to those atoms.", "Electrons between the atoms, as in an electride, count as an atom's unless the density has a maximum there.", "The remaining notes are on the crystal's structure and ground state.", "r²SCAN can give a metal moments that are too large, or that the real one lacks, and can choose the wrong order.", "r²SCAN's large moments on Mn made several metals' volumes over 5% too large in our tests."], "structure": {"origin_choice": 2, "cell": {"a": 3.069, "c": 10.261}, "sites": [["Ti", "2c", 0.25, 0.25, 0.099], ["Mn", "2c", 0.25, 0.25, 0.4226], ["Mn", "2c", 0.25, 0.25, 0.7021], ["C", "2c", 0.25, 0.25, 0.8942]], "relaxed_in": "r²SCAN", "starting_structure": "a calculated one from the Alexandria database"}, "values": {"mean_charges_e": {"Ti": 1.71, "Mn": 0.08, "C": -1.86}, "charges_of_unlike_sites_e": {"Mn1": -0.05, "Mn2": 0.2}, "mean_basin_volumes_Å3": {"Ti": 8.4, "Mn": 13.7, "C": 12.4}}, "ground_state": {"method": "r²SCAN", "program": "our DFT code", "energy_above_hull_meV_per_atom": 16, "magnetic_order": "ferrimagnetic", "kind_of_order_is_decided_in_this_method": false}, "run_times": {"this_property": ["Our DFT code, r²SCAN single point with Bader charges (8 atoms, 864 k-points, spin-polarised): 53 s on 4 vCPUs (AMD EPYC)."]}}